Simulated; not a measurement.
{"conductor": "Mo (bcc)", "boundary": "Σ3 (110) twist boundary", "disorientation_deg": 60.0, "guest": "Ta", "series": ["The resistance that guests add to the Σ3 (110) twist boundary of Mo (bcc)", "The resistance that Ta adds to conductors' grain boundaries"], "method": "Landauer transmission at zero bias between two semi-infinite perfect crystals, from plane-wave PAW DFT in our DFT code, in r²SCAN, PBEsol and LAK (the meta-GGA of Lebeda, Aschebrock and Kümmel), all on one structure. The junction's potential comes from a slab of 69 atoms, with about 15 Å or more of each crystal, k-points that span 38 Å or more, a Gaussian smearing of 0.1 eV and no search for lower electronic states. Each crystal's potential comes from a bulk run of its own. The plane waves fade out smoothly around 450 eV in r²SCAN, 300 eV in PBEsol and 570 eV in LAK. The conductance per area, G, is averaged over the electrons' energies at 300 K, with the atoms at rest, and is summed over 1,679 inequivalent k-points in r²SCAN, which the program refined. With G₁ and G₂ the perfect crystals' ballistic conductances, the specific resistance is 1/G − (1/G₁ + 1/G₂)/2, a formula that takes the arriving electrons' directions to be randomised. 1 fΩ m² is 10⁻¹⁵ Ω m². Those sizes and methods are of the cell with 4.75 guests per nm². The clean boundary has the same cutoffs, in its own repeat.", "structure_found_by": "The clean boundary is flat, ordered and at 0 K. 2,604 trials on interatomic potentials, ranked by the learned potential PET-MAD, proposed its forms. r²SCAN relaxed the best in a periodic bicrystal, whose boundaries are about 15 Å apart, and this is the lowest that ended soundly, or the simplest that ties with it. It was then set between two perfect crystals at r²SCAN's lattice, which were held at the offset of that bicrystal's grains, and r²SCAN relaxed the 20 Å between them again, in a slab with about 7 Å or more of each. At 1.19 guests per nm², a learned potential proposed the guest's sites, r²SCAN relaxed 12 of them, and the lowest sound one was taken. Each denser cell starts from that site in a smaller repeat, with no new search, so it needn't be the lowest form at its coverage, and whether it would form wasn't calculated. Every cell was relaxed as a bicrystal with guests at one of its two boundaries, whose grains could part and slide, and then between perfect crystals as the clean one was. The guests are an ordered array, and not a random one. The dilute guest had no moment over 0.1 μB, so no cell has spin.", "tests": "On 15 ordered grain boundaries in 11 conductors, 25 Å of each crystal in the slab changed the resistance by at most 0.5%. Relaxing a region about 10 Å thicker around each of those boundaries changed its resistance by at most 2%. As a second code, SIESTA with TBtrans repeated 200 of our smaller ordered boundaries in PBEsol, on the same structures and by the same formula. Of those, 95 had a guest, and 183 were drawn at random. It gave no result on 2 more. Our DFT code's whole resistance differed from SIESTA's by a median 1.3%, and by at most 20%. In seven null tests, in which the guest was the host's own atom in a shaken supercell, the resistance came within 1.5% of the clean boundary's, and our margin for a real change is twice that. Without the refined run, what the guests add in the main method moved by a median 0.2% of the clean boundary's resistance, and by at most 3%, in 51 cells of 19 cases. A null test at copper's coherent twin was then 3.6% off, so without that run the margin is 7% at a boundary that reflects under a tenth.", "lab_check": "We found no usable measurement of what a known amount of an impurity adds to a boundary's resistance. On elemental metals' clean boundaries this method missed its lab check, as in earlier studies, since real polycrystals resisted up to several times as much.", "the_dilute_site": {"about": "In r²SCAN, PBEsol and RPBE, on r²SCAN's structures, scaled to each method's lattice, at a fixed length and at 0 K. A negative energy favours the boundary over the guest's lowest site in the bulk. In 20 tests, twice the area moved such an energy by about 0.04 eV on average (3 to 6% of the mean size), and by 0.2 eV at most. The lab check above isn't of these energies.", "sort": "in place of Mo", "distance_from_the_boundary's_plane_A": 1.09, "segregation_energy_eV": {"r²SCAN": 0.06, "PBEsol": 0.06, "RPBE": 0.06}}, "by_coverage": [{"guests_per_nm2": 1.19, "guests'_spacing_along_their_rows_and_between_those_A": [9.5, 8.9], "doubts": ["Some of these results are doubtful; see the notes after them."], "results": {"r²SCAN": {"specific_resistance_fOhm_m2": 0.783, "conductance_per_fOhm_m2": 0.607, "perfect_crystal's_ballistic_conductance_per_fOhm_m2": 1.16, "percent_of_channels_reflected": 47.5, "percent_that_must_reflect_for_want_of_a_channel_at_the_same_wavevector_of_this_cell": 7.0, "program's_estimate_of_the_k_sum's_error_in_the_conductance_percent": 0.7}, "PBEsol": {"specific_resistance_fOhm_m2": 0.754, "conductance_per_fOhm_m2": 0.6293, "perfect_crystal's_ballistic_conductance_per_fOhm_m2": 1.2, "percent_of_channels_reflected": 47.5, "percent_that_must_reflect_for_want_of_a_channel_at_the_same_wavevector_of_this_cell": 6.0, "program's_estimate_of_the_k_sum's_error_in_the_conductance_percent": 0.7}, "LAK": {"specific_resistance_fOhm_m2": 0.82, "conductance_per_fOhm_m2": 0.5818, "perfect_crystal's_ballistic_conductance_per_fOhm_m2": 1.11, "percent_of_channels_reflected": 47.7, "percent_that_must_reflect_for_want_of_a_channel_at_the_same_wavevector_of_this_cell": 7.0, "program's_estimate_of_the_k_sum's_error_in_the_conductance_percent": 0.7}}, "clean_boundary's_specific_resistance_fOhm_m2": {"r²SCAN": 0.76, "PBEsol": 0.741, "LAK": 0.792}, "added_resistance_fOhm_m2": {"r²SCAN": 0.023, "PBEsol": 0.013, "LAK": 0.028}, "added_as_percent_of_the_clean": {"r²SCAN": 3, "PBEsol": 2, "LAK": 4}, "agreement": "The change is within our margin of 3% in some of the methods.", "in_r²SCAN": {"guest's_neighbours_within_1.25_times_its_shortest_bonds_A": {"Mo": [2.76, 2.76, 2.76, 2.77, 2.78, 2.78, 2.79, 2.82, 3.14, 3.16, 3.16, 3.17, 3.19, 3.22]}, "widening_over_the_clean_boundary_A": 0.02, "grains'_slide_from_the_start_A": 0.03, "largest_change_in_a_distance_under_3.5_A_from_the_start_A": 0.01, "guest's_Bader_charge_e": 0.61}, "notes_on_the_results": {"doubts": ["In r²SCAN and PBEsol and LAK this cell or the clean one lacks the second, refined self-consistent run, so their difference is less sure."]}}, {"guests_per_nm2": 2.37, "guests'_spacing_along_their_rows_and_between_those_A": [5.5, 7.7], "doubts": ["Some of these results are doubtful; see the notes after them."], "results": {"r²SCAN": {"specific_resistance_fOhm_m2": 0.808, "conductance_per_fOhm_m2": 0.5978, "perfect_crystal's_ballistic_conductance_per_fOhm_m2": 1.16, "percent_of_channels_reflected": 48.3, "percent_that_must_reflect_for_want_of_a_channel_at_the_same_wavevector_of_this_cell": 8.0, "program's_estimate_of_the_k_sum's_error_in_the_conductance_percent": 0.7}, "PBEsol": {"specific_resistance_fOhm_m2": 0.785, "conductance_per_fOhm_m2": 0.6174, "perfect_crystal's_ballistic_conductance_per_fOhm_m2": 1.2, "percent_of_channels_reflected": 48.5, "percent_that_must_reflect_for_want_of_a_channel_at_the_same_wavevector_of_this_cell": 8.0, "program's_estimate_of_the_k_sum's_error_in_the_conductance_percent": 0.7}, "LAK": {"specific_resistance_fOhm_m2": 0.844, "conductance_per_fOhm_m2": 0.574, "perfect_crystal's_ballistic_conductance_per_fOhm_m2": 1.11, "percent_of_channels_reflected": 48.4, "percent_that_must_reflect_for_want_of_a_channel_at_the_same_wavevector_of_this_cell": 9.0, "program's_estimate_of_the_k_sum's_error_in_the_conductance_percent": 0.7}}, "clean_boundary's_specific_resistance_fOhm_m2": {"r²SCAN": 0.76, "PBEsol": 0.741, "LAK": 0.792}, "added_resistance_fOhm_m2": {"r²SCAN": 0.048, "PBEsol": 0.044, "LAK": 0.052}, "added_as_percent_of_the_clean": {"r²SCAN": 6, "PBEsol": 6, "LAK": 7}, "agreement": "All 3 methods with a value have it raise the resistance, by 6% to 7%.", "in_r²SCAN": {"guest's_neighbours_within_1.25_times_its_shortest_bonds_A": {"Mo": [2.73, 2.73, 2.76, 2.77, 2.79, 2.79, 2.8, 2.82, 3.14, 3.16, 3.17, 3.18, 3.19, 3.21]}, "widening_over_the_clean_boundary_A": 0.04, "grains'_slide_from_the_start_A": 0.01, "largest_change_in_a_distance_under_3.5_A_from_the_start_A": 0.04, "guest's_Bader_charge_e": 0.62}, "notes_on_the_results": {"doubts": ["In r²SCAN and PBEsol and LAK this cell or the clean one lacks the second, refined self-consistent run, so their difference is less sure."]}}, {"guests_per_nm2": 4.75, "guests'_spacing_along_their_rows_and_between_those_A": [2.7, 7.7], "doubts": ["Some of these results are doubtful; see the notes after them."], "results": {"r²SCAN": {"specific_resistance_fOhm_m2": 0.87, "conductance_per_fOhm_m2": 0.5766, "perfect_crystal's_ballistic_conductance_per_fOhm_m2": 1.16, "percent_of_channels_reflected": 50.2, "percent_that_must_reflect_for_want_of_a_channel_at_the_same_wavevector_of_this_cell": 11.0, "program's_estimate_of_the_k_sum's_error_in_the_conductance_percent": 0.6}, "PBEsol": {"specific_resistance_fOhm_m2": 0.843, "conductance_per_fOhm_m2": 0.5961, "perfect_crystal's_ballistic_conductance_per_fOhm_m2": 1.2, "percent_of_channels_reflected": 50.2, "percent_that_must_reflect_for_want_of_a_channel_at_the_same_wavevector_of_this_cell": 11.0, "program's_estimate_of_the_k_sum's_error_in_the_conductance_percent": 0.6}, "LAK": {"specific_resistance_fOhm_m2": 0.91, "conductance_per_fOhm_m2": 0.5528, "perfect_crystal's_ballistic_conductance_per_fOhm_m2": 1.11, "percent_of_channels_reflected": 50.3, "percent_that_must_reflect_for_want_of_a_channel_at_the_same_wavevector_of_this_cell": 11.0, "program's_estimate_of_the_k_sum's_error_in_the_conductance_percent": 0.7}}, "clean_boundary's_specific_resistance_fOhm_m2": {"r²SCAN": 0.76, "PBEsol": 0.741, "LAK": 0.792}, "added_resistance_fOhm_m2": {"r²SCAN": 0.11, "PBEsol": 0.102, "LAK": 0.118}, "added_as_percent_of_the_clean": {"r²SCAN": 15, "PBEsol": 14, "LAK": 15}, "agreement": "All 3 methods with a value have it raise the resistance, by 14% to 15%.", "in_r²SCAN": {"guest's_neighbours_within_1.25_times_its_shortest_bonds_A": {"Ta": [2.73, 2.73], "Mo": [2.76, 2.78, 2.8, 2.8, 2.81, 2.83, 3.15, 3.17, 3.19, 3.19, 3.22, 3.24]}, "widening_over_the_clean_boundary_A": 0.06, "grains'_slide_from_the_start_A": 0.03, "largest_change_in_a_distance_under_3.5_A_from_the_start_A": 0.06, "guest's_Bader_charge_e": 0.47}, "notes_on_the_results": {"doubts": ["In r²SCAN and PBEsol and LAK this cell or the clean one lacks the second, refined self-consistent run, so their difference is less sure."]}}], "the_boundary": {"about": "In r²SCAN, for the clean boundary in the periodic bicrystal. A bond joins atoms within 3.8 Å. An atom is disturbed if its neighbours lie, as a root mean square, over a tenth of the shortest bond from their places in either grain.", "lattice_constants_A": [3.151, 3.151, 3.151], "energy_J_m2": 0.673, "excess_volume_A3_per_A2": 0.07, "repeat's_area_A2": 21.1, "the_boundary's_plane_is": "no mirror or glide plane", "disturbed_atoms_per_nm2": 28.5, "net_bonds_missing_per_nm2": 0.0, "shortest_distances_A": {"bicrystal": {"Mo–Mo": 2.7}, "bulk": {"Mo–Mo": 2.73}}}, "structure_at_4.75_guests_per_nm2": {"guest's_place_among_the_atoms_between_counted_from_0": 14, "repeat_in_the_plane_A": [[7.7178, 0.0, 0.0], [0.0, 2.7287, 0.0]], "lower_crystal": {"fills_the_heights_below_A": 3.387, "vectors_A": [[0.0, -2.7287, 0.0], [2.5726, 0.9096, 0.0], [-1.2863, 0.9096, 2.2279]], "atoms_A": [["Mo", 5.132, 0.459, 6.729]]}, "atoms_between_A": [["Mo", 6.416, 2.277, 4.5], ["Mo", 1.272, 0.458, 4.5], ["Mo", 3.844, 1.367, 4.504], ["Mo", 7.7, 1.366, 6.727], ["Mo", 5.126, 0.458, 6.73], ["Mo", 2.556, 2.274, 6.731], ["Mo", 1.267, 0.448, 8.957], ["Mo", 3.839, 1.364, 8.958], ["Mo", 6.412, 2.281, 8.958], ["Mo", 7.696, 1.365, 11.171], ["Mo", 2.541, 2.281, 11.175], ["Mo", 5.133, 0.443, 11.176], ["Mo", 6.44, 2.306, 13.403], ["Mo", 1.232, 0.428, 13.406], ["Ta", 3.835, 1.344, 13.483], ["Mo", 7.693, 1.312, 15.735], ["Mo", 5.123, 2.22, 15.808], ["Mo", 2.546, 0.37, 15.81], ["Mo", 6.405, 0.379, 17.997], ["Mo", 1.254, 2.21, 17.997], ["Mo", 3.83, 1.293, 18.018], ["Mo", 7.687, 1.293, 20.22], ["Mo", 2.54, 0.382, 20.225], ["Mo", 5.116, 2.202, 20.226], ["Mo", 3.824, 1.29, 22.455], ["Mo", 6.398, 0.38, 22.456], ["Mo", 1.25, 2.199, 22.457]], "upper_crystal": {"fills_the_heights_above_A": 23.57, "vectors_A": [[2.5726, -0.9096, 0.0], [0.0, 2.7287, 0.0], [-1.2863, -0.9096, 2.2279]], "atoms_A": [["Mo", 5.108, -0.531, 20.228]]}}, "notes_on_the_results": {"doubts": ["In r²SCAN the guest hardly binds to this boundary, if at all, so it wouldn't gather there. Its site lies 1.1 Å from the plane."]}, "run_times": ["r²SCAN relaxation between two leads, in our DFT code, 2 runs (45 atoms): 91 to 168 s each on 16 vCPUs (AMD EPYC, Intel Xeon).", "r²SCAN relaxation of a bicrystal and its third vector, in our DFT code, 2 runs (78 to 156 atoms): 11 to 15 s each on one H100.", "r²SCAN relaxation of a bicrystal and its third vector, in our DFT code, 2 runs (78 to 156 atoms): 87 to 231 s each on 32 vCPUs (AMD EPYC 9755).", "r²SCAN relaxation between two leads, in our DFT code, 2 runs (90 to 180 atoms): 13 to 27 s each on one H100.", "r²SCAN transmission in our DFT code, 2 runs (138 to 276 atoms): 247 to 673 s each on one H100.", "PBEsol transmission in our DFT code, 2 runs (138 to 276 atoms): 204 to 562 s each on one H100.", "LAK transmission in our DFT code, 2 runs (138 to 276 atoms): 242 to 848 s each on one H100.", "r²SCAN transmission in our DFT code, 2 runs (69 atoms): 2,094 to 2,559 s each on 16 vCPUs (AMD EPYC, Intel Xeon 6975P-C).", "PBEsol transmission in our DFT code, 2 runs (69 atoms): 2,488 to 2,577 s each on 16 vCPUs (Intel Xeon).", "LAK transmission in our DFT code, 2 runs (69 atoms): 3,471 to 3,972 s each on 16 vCPUs (AMD EPYC 9755, Intel Xeon).", "r²SCAN relaxation of a bicrystal and its third vector, in our DFT code, 2 runs (39 atoms): 41 to 134 s each on 16 vCPUs (Intel Xeon)."]}